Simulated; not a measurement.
{"formula": "PbSnGeCl6", "space_group": "P4_2nm", "property": "electric field gradients and quadrupole couplings", "method": {"name": "r²SCAN+rVV10", "program": "dft", "known_error": "In our tests on 74 crystals, 83 quadrupole couplings of various elements lay typically 10% from the measured ones, and within 25% four times in five, though small ones can be far off."}, "notes": ["The gradients are for atoms at rest. Vzz is the tensor's principal value of largest size. A coupling is the size of eQVzz/h, for the isotope's tabulated quadrupole moment Q (Stone, IAEA, INDC(NDS)-0833, 2021). A site's number counts its element's sites in the structure's order.", "Spin–orbit coupling is left out, which can move the gradients at and beside Pb and Sn. In our tests it moved some heavy elements' by next to nothing, and Bi's in Bi₂Se₃ by over half.", "We haven't compared a gradient at Pb with measurement, so the known error doesn't cover it.", "The remaining notes are on the crystal's structure and ground state.", "Without spin–orbit coupling, the gap in r²SCAN+rVV10 of a halide of Tl or Pb is typically about 10% too narrow.", "With spin–orbit coupling a gap in r²SCAN+rVV10 is usually too narrow, so it needn't be nearer the real one than the gap without."], "caution": "Some of these results are doubtful; see the notes after them.", "structure": {"cell": {"a": 6.552, "c": 12.536}, "sites": [["Pb", "2a", 0, 0, 0], ["Sn", "2a", 0, 0, 0.3319], ["Ge", "2a", 0, 0, 0.6667], ["Cl", "4c", 0.1915, 0.1915, 0.5069], ["Cl", "4c", 0.1968, 0.1968, 0.821], ["Cl", "4c", 0.2136, 0.2136, 0.1685]], "relaxed_in": "r²SCAN+rVV10", "starting_structure": "a calculated one from the Alexandria database"}, "values": {"sites": {"Pb": {"Vzz_1e21_V_per_m2": 6.28, "asymmetry": 0.59}, "Sn": {"Vzz_1e21_V_per_m2": 2.17, "asymmetry": 0.85}, "Ge": {"Vzz_1e21_V_per_m2": 1.23, "asymmetry": 0.43, "isotope": "73Ge", "quadrupole_coupling_size_MHz": 5.81, "highest_NQR_line_MHz": 0.953}, "Cl1": {"Vzz_1e21_V_per_m2": -8.98, "asymmetry": 0.38, "Vzz_axis": "at right angles to c", "isotope": "35Cl", "quadrupole_coupling_size_MHz": 17.7, "highest_NQR_line_MHz": 9.09}, "Cl2": {"Vzz_1e21_V_per_m2": -9.43, "asymmetry": 0.7, "Vzz_axis": "at right angles to c", "isotope": "35Cl", "quadrupole_coupling_size_MHz": 18.6, "highest_NQR_line_MHz": 10.0}, "Cl3": {"Vzz_1e21_V_per_m2": -9.78, "asymmetry": 0.92, "Vzz_axis": "at right angles to c", "isotope": "35Cl", "quadrupole_coupling_size_MHz": 19.3, "highest_NQR_line_MHz": 10.9}}}, "ground_state": {"method": "r²SCAN+rVV10", "program": "dft", "energy_above_hull_meV_per_atom": 90, "magnetic_order": "none"}, "notes_on_the_results": {"notes": ["By Löwdin's projections, Cl1's p orbital along the axis of Vzz holds 1.94 electrons, and the two across it 1.75 each on average; Cl2's p orbital along the axis of Vzz holds 1.94 electrons, and the two across it 1.74 each on average; Cl3's p orbital along the axis of Vzz holds 1.95 electrons, and the two across it 1.74 each on average. These counts move charge from anions to cations, so they compare only between sites with like neighbours, and to about 0.03 electron. In our tests such counts followed large changes of a gradient, but not always those of about 10%.", "Where the asymmetry is near 1, Vzz's sign and axis say little."]}, "run_times": {"this_property": ["r²SCAN+rVV10 single point with electric field gradients (18 atoms, 64 k-points): 60 s on 4 vCPUs (Intel Xeon).", "r²SCAN+rVV10 single point (18 atoms, 64 k-points): 77 s on 4 vCPUs (Intel Xeon).", "Together these used 9.1 vCPU-minutes."]}}